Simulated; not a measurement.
{"formula": "TiGe2O6", "space_group": "C2/c", "property": "point defect", "of": {"defect": "Ti on Ge's site"}, "method": {"name": "r²SCAN supercell at one k-point, searched from several starting structures in PBEsol, corrected for its size, and set against HSE06's band edges", "program": "VASP 6.6.1, with our DFT code for the band edges and the permittivity, and pydefect 0.10.1 for the correction", "known_error": "This sort of defect wasn't checked systematically, but donors' levels deeper than 0.1 eV were 0.4 eV from measured ones on average, and anion vacancies' 0.6 eV, and localised holes were up to 0.8 eV too deep; formation energies were 0.5 eV off for Schottky and Frenkel pairs, nearly all in halides, and a like calculation of neutral oxygen vacancies was 0.8 eV off."}, "notes": ["Charges from +4 to −2 were calculated, in a supercell of 72 atoms whose images lie 10.0 Å apart. There, at one mean-value k-point, away from Γ, VASP relaxed 23 defect structures with PBEsol, and then, with r²SCAN, the best at each charge that the defect held. A relaxation stops, often at its first step in the second functional, once it is predicted to gain under 4 meV more in the first or 8 meV in the second, and that gain is counted. One that runs out of steps may have up to 50 meV left. The size correction (after Kumagai and Oba) uses a static permittivity of 9.3 to 13.0 by axis.", "An electron that might trap itself beside it wasn't sought. Only the nearest neighbours are listed, so longer bonds may be left out. In such a compound of Ti, HSE06's gap may be too wide as well as too narrow, and the levels' depths err with it. The edges' error also passes into the formation energies of charged states, and of those with a shallow or localised carrier.", "The remaining notes are on the crystal's structure and ground state.", "In a wide-gap oxide of Ti, V, Nb, Ta, Mo or W, the gap in r²SCAN is typically 0 to 15% below the measured edge of absorption, by our tests."], "caution": "Some of these results are doubtful; see the notes after them.", "values": {"host_band_gap_eV": 5.13, "stable_charges": null, "transition_levels": [{"charges": "+3/+2", "above_valence_band_eV": null, "below_conduction_band_eV": null}, {"charges": "+2/+1", "above_valence_band_eV": null, "below_conduction_band_eV": null}, {"charges": "+1/0", "above_valence_band_eV": null, "below_conduction_band_eV": null}], "formation_energy_with_fermi_level_at_valence_band_top_eV": {"+3": -1.9, "+2": null, "+1": null, "0": 0.17}, "formation_energy_with_fermi_level_in_mid_gap_eV": 0.17, "growth_for_these_energies": {"favours_the_defect": "most", "chemical_potentials_from_elements_at_0_K_eV": {"Ti": -4.53, "Ge": 0.0}, "in_equilibrium_with": ["the phases into which the crystal would decompose, in its place", "solid GeO₂ from the Materials Project", "solid TiO₂ from the Materials Project"]}, "unpaired_electrons": {"+3": 1, "+2": 0, "+1": 1, "0": 0}}, "structure": {"cell": {"a": 9.968, "b": 8.89, "c": 5.554, "beta": 109.84}, "sites": [["Ti", "4e", 0, 0.1019, 0.25], ["Ge", "8f", 0.2049, 0.4139, 0.2571], ["O", "8f", 0.1075, 0.0681, 0.6252], ["O", "8f", 0.1346, 0.4768, 0.9442], ["O", "8f", 0.1418, 0.23, 0.2448]], "relaxed_in": "r²SCAN", "starting_structure": "a calculated one from the Alexandria database"}, "ground_state": {"method": "r²SCAN", "program": "our DFT code", "energy_above_hull_meV_per_atom": 51, "magnetic_order": "none"}, "notes_on_the_results": {"notes": ["Aligned by the mean electrostatic potential, HSE06's valence-band top lies 0.80 eV below r²SCAN's, and its conduction-band bottom 0.53 eV above r²SCAN's, whose gap is 3.80 eV with the supercell's settings. Unless it is said below, a deep level stays put while those edges move, so its depth changes by that edge's shift.", "At a charge of 0, it has 4 O at 1.80 to 1.88 Å, where Ge had 4 O at 1.73 to 1.77 Å. At a charge of +3, with one unpaired electron and 87% of the atoms' spin on two O, it has 5 O at 1.75 to 2.12 Å, where Ge had 4 O at 1.73 to 1.77 Å, and lies 0.6 Å off the site, and one O atom has moved 1.4 Å off its site, and two O have formed a bond of 1.35 Å. At a charge of +1 the defect has the localised hole. 73% of its orbital is on one O. The O's bond to Ge, of 1.75 Å, lengthens by 0.15 Å, and its bond to Ti, of 1.80 Å, lengthens by 0.12 Å. The O moves 0.27 Å relative to those neighbours. A bond forms between one Ge and one O, which close from 2.94 to 2.11 Å.", "These energies put the crystal 51 meV per atom above its competing phases of other formulas, so it is taken as level with them, which narrows the chemical potentials' range or fixes them.", "The following capture's numbers are only for information, and aren't settled, since the energy of one of its two charges isn't. At a charge of +3 the defect can capture an electron from the conduction-band bottom, which frees 4.20 eV. The atoms then move, by 2.8 amu^½ Å in mass-weighted distance, and give 1.42 eV to phonons, so the emission peaks at 2.78 eV. Of that relaxation, 0.32 eV is the correction for the cell's size, mostly for the ions' polarisation beyond it. The motion and its forces are only those within the cell. By the forces that set off that motion, the phonons' mean energy is 81 meV, and so the Huang–Rhys factor is 18. That makes the band 0.80 eV wide at half its height in the cold, and 0.83 eV at 300 K. The two states' parabolas cross 1.4 eV up, which is the classical barrier to capture without light. Any error in HSE06's gap passes into these energies. This capture is at the level (+3/+2), 0.93 eV above the valence-band top and 4.20 eV below the conduction-band bottom. That isn't among the levels above, since the state at a charge of +2 misses being stable by 0.27 eV where it comes nearest. In that state, it has 5 O at 1.81 to 2.06 Å, where Ge had 4 O at 1.73 to 1.77 Å, and lies 0.4 Å off the site, and one O atom has moved 1.2 Å off its site, and two O have formed a bond of 1.46 Å.", "At a charge of +4 and +2 at least one starting structure didn't settle, or rearranged the whole cell, and is left out. Where Ti has a partly filled d or f shell, its levels are less sure, since r²SCAN misplaces such a shell.", "The closed shell at a charge of +2 came out unstable beside a stable open one, from whose structure it wasn't started. So a lower form or spin of it may have been missed, and its energy and levels aren't settled. A hole traps itself beside it by 0.74 eV, and in the perfect crystal by 0.80 eV, so the defect hardly binds it, and the energy and levels at a charge of +1 aren't counted.", "These numbers aren't settled, and are only for information. The charges that came out stable are +3, +1 and 0. With the Fermi level at the valence-band top, the formation energy came out at −0.97 eV at a charge of +2 and −0.57 eV at +1. A localised carrier's energy is from an orbital of the distorted cell without it, and moves with its band edge from r²SCAN to HSE06. Counted from the valence-band top, the runs put the level (+3/+1) at 0.66 eV and the level (+1/0) at 0.74 eV.", "O₂ is taken as no richer than at 1000 K and 1 bar, and all else is at 0 K. With the Fermi level less than 0.63 eV above the valence-band top its energy is below zero, so it would form until it had pushed the Fermi level back. No growth is in equilibrium with so unstable a crystal. Its own atoms' chemical potentials are on average 0.05 eV higher than those that are used, and one element's may be many times that, which would shift the formation energies, but not the levels."]}, "run_times": {"this_property": ["Our DFT code, r²SCAN single point (18 atoms, 36 k-points): 8 s on 4 vCPUs (AMD EPYC).", "Our DFT code, HSE06 single point with band energies (18 atoms, 30 k-points, bands at 3 k-points): 69 s on 16 vCPUs (AMD EPYC).", "Our DFT code, r²SCAN single point with band energies (18 atoms, 90 k-points, bands at 4 k-points): 14 s on 4 vCPUs (AMD EPYC).", "Our DFT code, r²SCAN DFPT Γ-point phonons, permittivity and Born charges with their ground state (18 atoms, 36 k-points, further k-points of its own for the field's response): 34 s on 16 vCPUs (AMD EPYC).", "pydefect, finite-size charge corrections, 30 runs: 1 to 4 s each on 4 vCPUs (AMD EPYC), summing to 67 s.", "Its runs, timed or not, include those on the perfect crystal, and any on an element, but not those behind its hull of competing phases."]}}